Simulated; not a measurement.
{"defect": "a vacancy of O", "passivant": "NH", "place": "1.8 Å into the amorphous SiO₂ from interface 1, strained Si₀.₇₅Ge₀.₂₅(001) under SiO₂", "stack": "SiO₂ on strained Si₀.₇₅Ge₀.₂₅(001)", "series": ["the passivants of one O vacancy (at O200, a vacancy of O) in a stack of SiO₂ on strained Si₀.₇₅Ge₀.₂₅(001), by the passivant", "NH at the O vacancy of amorphous SiO₂ in a stack of SiO₂ on strained Si₀.₇₅Ge₀.₂₅(001), by its depth at interface 1, strained Si₀.₇₅Ge₀.₂₅(001) under SiO₂"], "model": "The clean cell has 208 atoms and is 10.9 × 10.9 Å in the plane. It repeats 18 Å of Si₀.₇₅Ge₀.₂₅ and 12 Å of amorphous SiO₂, with no vacuum. In the plane the Si₀.₇₅Ge₀.₂₅ has r²SCAN's lattice constant of Si (a = 5.444 Å). The alloy is ordered, but its atoms that bond to the film's anions are all Si, and so are those that bear H. Its band edges are those of a 16-atom cell of another order, which in r²SCAN lay within 0.06 eV (about 10% of the gap) of the mean of six random 64-atom ones. The film is one small, fully bonded network of about 2.2 g/cm³, which stands in for the glass. The channel's atoms with one, two and three bonds to O number 2, 5 and 2 at interface 1, and 2, 5 and 0 at interface 2. The cell has the bonds of a model of SiO₂ on Si(001). That is one of 48 networks that were annealed by switching bonds under a model of springs, with six H atoms on chosen sorts of site. The learned potential PET-MAD relaxed the lowest, and r²SCAN chose among eight for a low energy, a clean gap, a small field in the channel and a usual density. The cell was aged until 47 anneals and pushes with PET-MAD proposed nothing that r²SCAN put 0.01 eV lower. r²SCAN then relaxed its atoms and its period. A real interface has many local structures, and this is only one. The disorder of so small a cell leaves a built-in field of about 0.5 V/nm in the film, in HSE06, which shifts its levels with depth. The alloy's order has two planes of pure Si and two of half Ge in turn, which a trend with depth will follow. The three planes beside interface 2 have no Ge.", "method": "Plane-wave PAW DFT in our DFT code, with waves that fade out about a cutoff of 510 eV and end at 561, the one k-point (¼, ¼, ¼) and 0.01 eV of Gaussian smearing. The meta-GGA r²SCAN and the screened hybrid HSE06 each relaxed all the atoms, at a fixed lattice. The learned potential PET-MAD, which knows no charge, relaxed 48 starts of the bare defect and 80 with the passivant, and proposed their forms. Rough neutral single points, and then the relaxed states' orbitals, suggested which charges could be stable with the Fermi level between about -1.6 and 2.5 eV on HSE06's scale below. No charge past ±4 was tried, nor past ±2 in a cell that differs from the clean one only by an O atom or an added H. r²SCAN relaxed the likeliest forms, and any that were built by rule, with the charge +2 or 0 when bare and 0, −1, −2 or −3 with the passivant. In each charge that the bare defect or the passivated one held, it also relaxed any new form among the lowest two that another learned potential found from those forms and 32 or more distortions. For the bare and the passivated defect that search had two rounds, whose starts and forms are counted together, repeats included. The second had more and other distortions, and handed up to twice as many forms to r²SCAN. HSE06 relaxed the lowest of them, and further starts. Each charge's lowest state was then solved again with a free spin and a search for lower electronic states. A charge counts only if it stays at the defect, and its periodic images are removed by this study's own solution of Komsa and Pasquarello's model for layered dielectrics. The single points are only of the charges that HSE06 holds. So small a cell can't show a shallow level. A layer's band edges are calculated apart, in the same functional on a k-mesh, and lined up by the potential at its inner atoms. They are the bulk material's, and lack a thin layer's confinement, though a monolayer's are those of the lone sheet. A crystal's have r²SCAN's shift from spin–orbit coupling, which nothing else has, and a glass's lie in the tails of its bands. No energy has vibrations or temperature.", "known_errors": "Against 10 measured activation energies of H₂'s reaction with dangling bonds and of the H's loss, with zero-point terms, HSE06 was 0.35 eV off on average (16% of their size). That missed our marks, but beat predicting no change between like cases. The others' mean misses were: HISS 0.36 eV (17%), r²SCAN 0.39 eV (18%). At the Si and Ge of a channel, its barriers counted from H₂ in the gas were on average 0.33 eV too low (21%), and its energies to free an H atom 0.48 eV too high (18%). Some of the measured barriers count from H₂ dissolved in the oxide, which could move that first error by 0.1 eV (6%) either way. Those are all in Si, SiGe, SiC or SiO₂, and no other material's, passivant's or step's energy was checked. r²SCAN's anharmonic X–H stretches were on average 2.6% from 12 measured ones, some of them on free surfaces. That failed our check, as it did no better between like cases than predicting no change. Against 10 measured levels of dangling bonds at Si and SiC under SiO₂, HSE06 was 0.58 eV off on average (28% of the gap). That failed our check, as it did no better between like cases than predicting no change. On Si its +1/0 levels were on average 0.31 eV too low (28%), and its 0/−1 levels 0.13 eV too high (12%). On SiC those of a C adatom over a second-layer C, which may not be the measured centre, were 2.01 eV too high (62%). Against 46 measured levels of main-group defects in bulk crystals, placed in the middle of such stacks' channels, HSE06 gave a value for 43, and was 0.13 eV off on average (7% of the gap). That missed our marks, but beat predicting no change between like cases. Against 24 measured levels of transition metals placed likewise, HSE06 was 0.18 eV off on average (13% of the gap). That passed our check. Against 9 measured levels in insulators, which are less surely assigned, HSE06 gave a value for 7, and was 0.54 eV off on average (8% of the insulator's calculated gap), mostly too low. That missed our marks, but beat predicting no change between like cases. Against 36 measured valence offsets at insulators, HSE06 was 0.73 eV off on average (36% of their size), mostly too low. That missed our marks, but beat predicting no change between like cases. HSE06's isotropic hyperfine couplings were a median of 22% from 9 measured ones. That missed our marks, but beat predicting no change between like cases. A 4×4 k-mesh moved r²SCAN's formation energies of seven defects by up to 0.03 eV (about 1%) in a stack on Si that is 12 Å wide, and a Si vacancy's by 0.18 eV (about 5%) in one of 11 Å. The search for forms had one round unless the method says two, and it can miss a lower one, above all in a glass. After one round, a harder search put some charge over 0.1 eV lower in r²SCAN in 18 of 70 random defects, by 0.55 eV on average (19% of those formation energies) and up to 1.3. After two, a third round did so in 8 of 50 others, by 0.47 eV on average (23% of those formation energies) and up to 1.0. A state with fewer than two unpaired electrons had our DFT code's light search for lower electronic states, and its standard one lowered none of 180 such states. In 139 defects, VASP's r²SCAN levels on the same structures differed by 0.02 eV on average (0.8% of the first layer's HSE06 gap). In 73 cases drawn at random, a wider search from another seed found a passivated form over 0.1 eV lower in r²SCAN for 21, by up to 3.44 eV (74% of its binding energy). In 69 cases, VASP's r²SCAN binding energy on the same structures differed by 0.03 eV on average (0.5%).", "notes": ["In HSE06's charge −1 the group has come apart, as H210 has left it.", "In HSE06's charge −2 the group has come apart, as H210 has left it.", "Bare: Other charges were tried only in r²SCAN, which gave none that HSE06 took up. This cell can't show a shallow level.", "Bare: The defect may have further levels in its own layer's wider gap, since a charge whose orbital lies in the bands of Si₀.₇₅Ge₀.₂₅ can't be kept on it here.", "With the passivant: The defect may have further levels in its own layer's wider gap, since a charge whose orbital lies in the bands of Si₀.₇₅Ge₀.₂₅ can't be kept on it here.", "With the passivant: At a level outside the gap of Si₀.₇₅Ge₀.₂₅, one of the two charges would in time give its carrier to those bands. It stays at the defect here, since this thin cell's gap is wider or its own atoms hold it."], "conventions": "Edges, levels and orbitals count from each functional's own valence edge of Si₀.₇₅Ge₀.₂₅, where that layer comes nearest to the bare defect. A built-in field makes that edge vary with depth, which moves any energy that changes the charge. A binding energy is what it takes to remove the passivant, and a reaction energy is negative where passivation gives energy off. An energy at an edge or at mid-gap has the Fermi level there in Si₀.₇₅Ge₀.₂₅, and each defect in its lowest held charge. Atoms keep their numbers in the clean stack, added ones follow those, and z runs across the layers. Each near atom is at its periodic image nearest the defect, so a bond may cross the cell's edge. An IAO charge is an atom's charge in our DFT code's intrinsic atomic orbitals.", "band_edges_eV": {"HSE06": {"Si₀.₇₅Ge₀.₂₅": {"valence": 0.0, "conduction": 0.91}, "amorphous SiO₂": {"valence": -3.85, "conduction": 3.62}}, "HISS": {"Si₀.₇₅Ge₀.₂₅": {"valence": 0.0, "conduction": 1.17}, "amorphous SiO₂": {"valence": -4.37, "conduction": 4.17}}, "TASK": {"Si₀.₇₅Ge₀.₂₅": {"valence": 0.0, "conduction": 0.84}, "amorphous SiO₂": {"valence": -3.67, "conduction": 4.83}}, "r²SCAN": {"Si₀.₇₅Ge₀.₂₅": {"valence": 0.0, "conduction": 0.57}, "amorphous SiO₂": {"valence": -3.25, "conduction": 3.11}}, "G₀W₀ from HSE06, in the bulk crystal, on HSE06's scale, with no like correction to the defect's levels": {"known_error": "G₀W₀'s edges aren't shown to be better than the hybrids'. It has no vertex terms or vibrations, its gap of Si is 1.41 eV, or 26% over the 1.12 measured at room temperature, and a start from r²SCAN made seven crystals' gaps 6 to 15% narrower.", "Si₀.₇₅Ge₀.₂₅": {"valence": -0.55, "conduction": 0.63}}}, "binding_energy_eV": {"against a free NH radical": {"with both in charge 0": {"HSE06": 6.26, "HISS": 6.51, "r²SCAN": 6.35}, "at the valence edge": {"HSE06": 6.26, "HISS": 6.51, "r²SCAN": 6.35}, "at mid-gap": {"HSE06": 6.26, "HISS": 6.51, "r²SCAN": 6.35}, "at the conduction edge": {"HSE06": 6.26, "HISS": 6.51, "r²SCAN": 6.35}}}, "reaction_energy_at_mid-gap_eV": {"exchanging atoms with N₂ molecules and H₂ molecules": {"HSE06": -2.79, "HISS": -3.21, "r²SCAN": -2.89}, "from NH₃, giving off H₂": {"HSE06": -1.68, "HISS": -1.98, "r²SCAN": -1.9}}, "effect on the gap of Si₀.₇₅Ge₀.₂₅": {"bare, it is neutral across the gap; with the passivant, it is neutral across the gap": ["HSE06", "HISS", "TASK", "r²SCAN"]}, "lowest_held_charges_as_the_Fermi_level_rises_through_that_gap": {"bare": {"HSE06": ["0"], "HISS": ["0"], "TASK": ["0"], "r²SCAN": ["0"]}, "passivated": {"HSE06": ["0"], "HISS": ["0"], "TASK": ["0"], "r²SCAN": ["0"]}}, "charge_transition_levels_eV": {"bare": "No deep level was found.", "passivated": {"0/−1, which are never the lowest together in HSE06": {"HSE06": 2.7, "HISS": 2.94, "TASK": 2.2, "r²SCAN": 2.29}, "0/−2": {"HSE06": 1.96, "HISS": 2.24, "TASK": 1.6}}}, "agreement_of_the_functionals": {"spread_of_the_binding_energy_at_mid-gap": "0.25 eV, or 4% of HSE06's binding energy", "all_give_the_reaction_with_the_elements_one_sign": true}, "bare_at_mid-gap_in_HSE06": [{"charge": "0", "net_spin_moment_mu_B": 0, "atoms": [{"atom": "Si117", "bonds_angstrom": {"O198": 1.622, "O183": 1.628, "O206": 1.641, "Si105": 2.462}, "bond_angles_degrees": [92.7, 104.5, 106.3, 111.8, 119.8, 120.4], "iao_charge": 1.45, "iao_charge_in_the_clean_stack": 1.83}, {"atom": "Si105", "bonds_angstrom": {"O174": 1.68, "Si100": 2.338, "Ge103": 2.436, "Si117": 2.462}, "bond_angles_degrees": [90.4, 97.1, 104.8, 111.8, 117.5, 130.4], "iao_charge": 0.46, "iao_charge_in_the_clean_stack": 1.06}], "distances_across_the_defect_angstrom": {"Si117–Si105": 2.46}, "new_bonds_angstrom": {"Si105–Si117": 2.46}, "largest_move_of_a_host_atom_angstrom": {"within 5 Å": 0.31, "beyond": 0.23}, "included_correction_for_periodic_images_eV": 0.0}], "passivated_in_HSE06": [{"charge": "0", "net_spin_moment_mu_B": 0, "atoms": [{"atom": "N209", "bonds_angstrom": {"H210": 1.013, "Si117": 1.7, "Si105": 1.719}, "bond_angles_degrees": [115.3, 115.6, 128.3], "iao_charge": -1.06}, {"atom": "H210", "bonds_angstrom": {"N209": 1.013}, "iao_charge": 0.33}], "new_bonds_angstrom": {"Si105–N209": 1.72, "Si117–N209": 1.7}, "largest_move_of_a_host_atom_angstrom": {"within 5 Å": 0.12, "beyond": 0.09}, "included_correction_for_periodic_images_eV": 0.0, "near_atoms_angstrom": {"N209": [0.28, 0.38, 0.19], "H210": [-0.28, -0.38, -0.19], "Si117": [0.19, 0.56, 1.88], "Si105": [0.95, 1.46, -0.96], "O183": [-1.33, 0.17, 2.3], "O208": [-1.3, -1.47, -1.91], "O198": [1.16, -0.41, 2.73], "O174": [1.57, 2.71, -0.07], "O206": [0.6, 2.09, 2.26], "Ge103": [2.58, 0.09, -2.07], "O203": [0.66, -3.11, -1.22], "O190": [-3.27, 0.09, -1.15], "Si98": [-0.14, -2.5, -2.5], "Si100": [-0.38, 2.53, -2.5], "Si99": [-2.54, -0.53, -2.46], "O201": [3.36, -0.77, 1.42], "Si125": [3.63, -1.06, -0.16], "Si135": [1.29, 3.29, 1.41], "Si126": [-2.04, -1.04, 3.08]}}, {"charge": "−1", "net_spin_moment_mu_B": 1, "atoms": [{"atom": "N209", "bonds_angstrom": {"Si105": 1.623, "Si117": 1.635}, "bond_angles_degrees": [123.4], "iao_charge": -1.17}, {"atom": "H210", "bonds_angstrom": {"Si125": 1.456}, "iao_charge": -0.19}, {"atom": "Ge103", "bonds_angstrom": {"Si96": 2.332, "Ge95": 2.404, "Si105": 2.457}, "bond_angles_degrees": [100.8, 112.9, 124.7], "iao_charge": -0.16, "iao_charge_in_the_clean_stack": -0.24}, {"atom": "Si125", "bonds_angstrom": {"H210": 1.456, "O201": 1.626, "O191": 1.636, "O152": 1.641}, "bond_angles_degrees": [106.9, 107.4, 108.1, 109.3, 110.7, 114.1], "iao_charge": 1.57, "iao_charge_in_the_clean_stack": 1.51}], "new_bonds_angstrom": {"Si105–N209": 1.62, "Si117–N209": 1.64, "Si125–H210": 1.46}, "broken_bonds_angstrom": {"Ge103–Si125": 3.33}, "largest_move_of_a_host_atom_angstrom": {"within 5 Å": 0.89, "beyond": 0.43}, "hirshfeld_spins": {"Ge103": 0.5}, "hyperfine_couplings_MHz": [{"atom": "Ge103", "isotope": "Ge-73", "isotropic": -80.9, "principal_values": [-136.4, -53.6, -52.6]}, {"atom": "Si100", "isotope": "Si-29", "isotropic": -65.0, "principal_values": [-73.6, -61.7, -59.9]}, {"atom": "H210", "isotope": "H-1", "isotropic": 31.2, "principal_values": [26.7, 29.0, 37.9]}, {"atom": "Si105", "isotope": "Si-29", "isotropic": 16.6, "principal_values": [10.2, 19.3, 20.5]}], "localised_orbitals": [{"eV": -1.56, "spin": "up", "filling": 1.0, "share_on_the_near_atoms": 0.36, "largest_shares": {"N209": 0.24}}, {"eV": -0.56, "spin": "up", "filling": 1.0, "share_on_the_near_atoms": 0.52, "largest_shares": {"N209": 0.23, "Ge103": 0.11, "Si100": 0.06, "Si96": 0.05}}, {"eV": -0.45, "spin": "down", "filling": 1.0, "share_on_the_near_atoms": 0.45, "largest_shares": {"N209": 0.19, "Ge103": 0.09, "Si100": 0.06, "Si105": 0.04}}, {"eV": 0.36, "spin": "up", "filling": 1.0, "share_on_the_near_atoms": 0.61, "largest_shares": {"Ge103": 0.38}}], "included_correction_for_periodic_images_eV": 0.1}, {"charge": "−2", "net_spin_moment_mu_B": 0, "atoms": [{"atom": "N209", "bonds_angstrom": {"Si117": 1.626, "Si105": 1.64}, "bond_angles_degrees": [124.9], "iao_charge": -1.19}, {"atom": "H210", "bonds_angstrom": {"Si125": 1.455}, "iao_charge": -0.18}, {"atom": "Ge103", "bonds_angstrom": {"Si96": 2.348, "Ge95": 2.429, "Si105": 2.471}, "bond_angles_degrees": [93.8, 102.6, 111.6], "iao_charge": -0.37, "iao_charge_in_the_clean_stack": -0.24}, {"atom": "Si125", "bonds_angstrom": {"H210": 1.455, "O191": 1.64, "O152": 1.645, "O201": 1.648}, "bond_angles_degrees": [102.1, 104.9, 105.7, 109.0, 116.5, 116.8], "iao_charge": 1.53, "iao_charge_in_the_clean_stack": 1.51}], "new_bonds_angstrom": {"Si105–N209": 1.64, "Si117–N209": 1.63, "Si125–H210": 1.46}, "broken_bonds_angstrom": {"Ge103–Si125": 3.01}, "largest_move_of_a_host_atom_angstrom": {"within 5 Å": 0.97, "beyond": 0.5}, "localised_orbitals": [{"eV": -0.93, "spin": "both", "filling": 1.0, "share_on_the_near_atoms": 0.34, "largest_shares": {"N209": 0.23}}, {"eV": 1.03, "spin": "both", "filling": 1.0, "share_on_the_near_atoms": 0.66, "largest_shares": {"Ge103": 0.34, "Si105": 0.08, "N209": 0.07, "Si100": 0.07}}], "included_correction_for_periodic_images_eV": 0.25}], "hydrogen's_vibrations_in_r²SCAN": {"charge": "0", "stretches_with_only_that_bond's_atoms_moving_per_cm": [{"bond": "N209–H210", "length_angstrom": 1.015, "with_H": {"harmonic": 3498, "anharmonic_fundamental": 3344}, "with_D": {"harmonic": 2556, "anharmonic_fundamental": 2473}}]}, "higher_forms_with_the_passivant": {"charge 0": {"r²SCAN": [{"eV_higher": 1.75, "net_spin_moment_mu_B": 0, "new_bonds_angstrom": {"Si100–O174": 1.63, "Si105–Si135": 2.41, "Si105–N209": 1.72, "Si117–N209": 1.69}, "broken_bonds_angstrom": {"Si100–Si105": 2.97, "Si135–O174": 3.15}}, {"eV_higher": 1.95, "net_spin_moment_mu_B": 0, "new_bonds_angstrom": {"Ge103–H210": 1.91, "Si105–N209": 1.63, "Si117–N209": 1.65, "Si125–H210": 1.52}, "broken_bonds_angstrom": {"Ge103–Si125": 3.31}}]}, "charge −2": {"r²SCAN": [{"eV_higher": 0.04, "net_spin_moment_mu_B": 0, "new_bonds_angstrom": {"Si105–N209": 1.64, "Si117–N209": 1.63, "Si125–H210": 1.46}, "broken_bonds_angstrom": {"Ge103–Si125": 3.07}}]}}, "charges_tried_and_not_held_with_the_passivant": {"r²SCAN": {"−3": "an electron lay in the stack's own empty states, wholly or in part"}}, "run_times": ["r²SCAN relaxation in our DFT code, 6 runs (207 to 208 atoms): 37 to 272 s each on 16 vCPUs (AMD EPYC).", "search of the defect's forms with the learned potential PET-MAD, 4 runs (207 to 209 atoms): 223 to 393 s each on 16 vCPUs (AMD EPYC, Intel Xeon).", "r²SCAN single point with a search for lower states in our DFT code, 2 runs (207 to 208 atoms): 97 to 129 s each on 16 vCPUs (AMD EPYC).", "r²SCAN rough single points on the proposed forms in our DFT code, 9 runs (207 to 209 atoms): 48 to 107 s each on 16 vCPUs (AMD EPYC, AMD EPYC 9755, Intel Xeon 6975P-C).", "relaxations with a learned potential, and not DFT, 8 runs (207 to 209 atoms): 5 to 13 s each on one shared H100.", "HSE06 relaxation in our DFT code (208 atoms): 221 s on 16 vCPUs (AMD EPYC).", "HSE06 single point with a search for lower states in our DFT code, 4 runs (208 to 209 atoms): 32 to 35 s each on one H100.", "HSE06 relaxation in our DFT code (207 atoms): 15 s on one H200.", "HSE06 single point with a search for lower states in our DFT code (207 atoms): 31 s on one H200.", "HISS single point with a search for lower states in our DFT code, 2 runs (207 to 208 atoms): 50 to 58 s each on one H200.", "TASK single point with a search for lower states in our DFT code, 2 runs (207 to 208 atoms): 91 to 141 s each on 16 vCPUs (AMD EPYC).", "r²SCAN relaxation in our DFT code, 16 runs (208 to 209 atoms): 10 to 22 s each on one H100.", "r²SCAN single point with a search for lower states in our DFT code, 3 runs (209 atoms): 14 to 56 s each on one H100.", "HSE06 relaxation in our DFT code, 3 runs (209 atoms): 15 to 22 s each on one H100.", "HISS single point with a search for lower states in our DFT code, 3 runs (209 atoms): 47 to 60 s each on one H100.", "TASK single point with a search for lower states in our DFT code, 3 runs (209 atoms): 13 to 22 s each on one H100.", "r²SCAN displacements of hydrogen in our DFT code (209 atoms): 405 s on 16 vCPUs (Intel Xeon Platinum 8488C)."]}